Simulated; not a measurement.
{"title": "Selective deposition: binding and first reactions of HfCp(NMe₂)₃ [(cyclopentadienyl)tris(dimethylamido)hafnium] on bare Cu(111)", "notation": "A star marks what is bound to the surface. Cp is cyclopentadienyl and NMe₂ is dimethylamido.", "series": [{"series": "Selective deposition: HfCp(NMe₂)₃ [(cyclopentadienyl)tris(dimethylamido)hafnium] on each surface", "what_changes": "the surface"}, {"series": "Selective deposition: each precursor on bare Cu(111)", "what_changes": "the precursor"}], "method": {"slab": "The slab was cut from the bulk crystal, with 4 atomic layers. The lowest 2 are held at the bulk's places. For this record DFT relaxed all but the 32 held atoms of the slab's 64 (Cu₆₄), in a periodic cell of 10.07 by 10.07 Å at 120° (0.88 nm²) that is 27.5 Å high.", "dft": "Plane-wave PAW DFT, with a cutoff of 510 eV (around which the plane waves fade out), a 4×4 mesh of k-points shifted from Γ by 0.5 and 0.5 of a step, Gaussian smearing of 0.2 eV and a dipole correction. Each gas is one molecule in a box, at the same cutoff. Structures were converged on r²SCAN+rVV10's own forces, to 0.03 eV/Å unless a doubt says otherwise, by our optimiser, in which a learned potential only chooses the next point. Each energy is then a single point with a search for lower electronic states, magnetic ones included. The values in optB88-vdW, rev-vdW-DF2 and RPBE are such single points on r²SCAN+rVV10's structures, and not those methods' own minima or saddles. RPBE has no dispersion term, so can put a state that dispersion binds, as it does a large adsorbed molecule, far too high.", "search_for_poses": "Poses of the whole molecule were proposed by the learned potential PET-MAD-S 1.6.0 and another learned potential, from 240 starts and by brief heating. DFT relaxed 6 of the lowest. The bound state is the lowest that stayed whole, of those and of the reactions' own starts, and a lower one may exist.", "search_for_reactions": "The sorts of reaction were chosen by rule, from the molecule's groups and the face's sites. Each was searched with the potential PET-MAD (PET-MAD-S 1.6, learned from r²SCAN without spin), with D3(BJ) added, from many docked starts at a few sites of each kind and from the lowest poses, by climbing from half-made bonds and by driving them. DFT followed the likeliest paths of the likeliest sorts, going by their tops and by how firmly their products are held. A product is its own path's, and a lower one may lie at another site. A saddle has a negative curvature in DFT, and was followed down on both sides. No barrier was searched for between the gas, the bound state and a path's own start. A lower path, or another reaction altogether, may exist.", "warnings": "The optimiser's points go through the program's interface for dynamics, which can warn of a trajectory's energy whenever the search jumps to an unrelated structure. A real change of electronic state at a given structure shows against its single point, and is then listed as a doubt.", "states": "All of these are r²SCAN+rVV10's, unless a key names another method. An atom's number is its place in the cell, and a bonded neighbour is any atom within about 1.3 times the sum of the covalent radii, which at a saddle can be a mere contact. Energies count from the surface before the step, with any arriving gas far away. An imaginary wavenumber is from DFT's curvature along a direction that the optimiser's model gave, so its size is a lower limit. Where a molecule has no bound empty level, its LUMO is a state of its box. A d band's centre is taken from 10 eV below the Fermi level to 5 eV above. The dipole is the whole cell's, and is positive where its positive end is on top. Lists of vibrations hold the other atoms still, and so can give a smaller imaginary one. Positions are those of the molecule and the atoms that hold it, with the vacuum along +z."}, "known_errors": ["This method's transition states missed our check against measurements: r²SCAN+rVV10 put 18 of 19, mostly of small molecules on silicon and metals, lower against the gas than experiments do, and was off by 0.38 eV on average (76% of their mean size, or 3.7 decades in a rate at 250 °C), and rev-vdW-DF2 by 0.30 eV (59%). A second check judged r²SCAN+rVV10's mean errors by pass marks that we fixed beforehand. Its measurements are mostly of small molecules, and its desorptions mostly of weakly bound ones, near 200 K. The 55 free-energy barriers to desorption from metals were 22% off, mostly too high, which passes, but is no better than guessing one value for all (rev-vdW-DF2 was 30% off, mostly too low, and misses). Without Au and Ag r²SCAN+rVV10's error is 32%, which would miss. The 31 on bare oxides and graphite were 18% off, which passes (rev-vdW-DF2 was 29% off, and misses). The 20 prefactors of desorption were 1.5 decades off, mostly too high, which only just passes, but is no better than guessing one value for all. The 16 free-energy barriers to a first reaction on metals were 26% off, mostly too low, which misses (rev-vdW-DF2 was 26% off, mostly too low, and misses). The 14 free-energy barriers to a layer's decomposition on metals were 51% off, mostly too high, which misses, and is no better than guessing one value for all (rev-vdW-DF2 was 50% off, and misses). The worst was four times too high, in a perfect layer that left its fragments no free site, and 3 more layers gave no value. The 10 chances that a precursor reacts at a collision were 4.2 decades off, too high in 8, which misses, and is no better than guessing one value for all (rev-vdW-DF2 was 4.0 decades off, too high in 8, and misses). About half of those references are our estimates from the dose that saturates a face, whereas the calculation is for its best site. The 12 chances that H₂ or CH₄ reacts at a collision with a metal were 1.6 decades off, too high in 12, which passes (rev-vdW-DF2 was 1.0 decades off, too high in 10, and passes). The 43 full layers' densities were 27% off, which misses. On metals the outcome was right for 42 of 43 molecules that react on heating, and 18 of 27 that leave whole, which misses. Another 5 of its slowest cases hadn't ended. No rate was checked for a precursor of Mo, Ru or Hf, on a native oxide, or for any precursor on a layer.", "In r²SCAN+rVV10, 39 bound states moved by 0.02 eV on average (1% of the binding), and by 0.2 eV at most. The tops of 34 fastest reactions moved by 0.11 eV (11% of the barrier): four were lower by 0.1 to 0.5 eV, and three were higher, the worst by 0.8 and 1.2 eV. Once a slower reaction's top fell by 0.5 eV, which made it the fastest. Both searches share their potentials and their rules for sites, so they can miss the same path.", "Outside the rates, energies are electronic ones, extrapolated to no smearing, with no zero-point, thermal or entropy terms and no spin–orbit coupling. They hold for this slab and coverage, and the slab's size wasn't varied for this case.", "The face is one ideal slab, without steps, defects or impurities other than any that its description names, and it carries one such molecule in each cell.", "These are calculated steps on ideal slabs, and no forecast of whether or where a film grows, even where the methods agree. A rule that we built on such steps called 22 of 50 published cases of selective deposition rightly (44%), where always saying “no selectivity” gets 25."], "doubts": ["Some of these results are doubtful; see the notes after them."], "binding": {"value": {"quantity": "adsorption energy, which is negative where it binds. With its sign turned it's the barrier to desorption, if none lies in the way of adsorption", "eV": {"r²SCAN+rVV10": -1.37, "optB88-vdW": -1.01, "rev-vdW-DF2": -0.8, "RPBE": 2.19}, "agreement": "The slab's 3 methods with dispersion agree on the sign, and span 0.57 eV, or 42% of r²SCAN+rVV10's value. RPBE, without dispersion, has the opposite sign to r²SCAN+rVV10."}, "relaxed_poses_above_the_lowest_in_r²SCAN+rVV10_eV": "0.00, 0.05, 0.05, 0.07, 0.08, 0.09. These are the relaxations' own energies, before any search for a lower magnetic state.", "held_by": "3 bonds between its N and the face's Cu and 3 bonds between its Hf and the face's Cu", "shortest_distances_Å": {"its N to the face's Cu": 2.24, "its Hf to the face's Cu": 3.09}, "its_most_stretched_bond": "Hf–N, by 4%", "states": {"the surface alone": {"bonded_neighbours_Å": {"Cu49": "9 Cu at 2.50 to 2.52", "Cu52": "9 Cu at 2.50 to 2.52"}, "bader_charges_e": {"Cu49": -0.03, "Cu52": -0.03}, "work_function_eV": 4.93, "d_band_centres_from_the_fermi_level_eV": {"Cu49": -2.64, "Cu52": -2.64}, "dipole_e_Å": 0.0}, "the free molecule": {"bonded_neighbours_Å": {"Hf65": "N95 2.04, N77 2.04, N86 2.05, C69 2.51, C68 2.53, C70 2.54, C66 2.56, C67 2.56", "N86": "C85 1.45, C87 1.45, Hf65 2.05", "N95": "C94 1.45, C96 1.45, Hf65 2.04"}, "bader_charges_e": {"Hf65": 2.35, "N86": -1.26, "N95": -1.25}, "homo_lumo_gap_eV": {"r²SCAN+rVV10": 3.83}}, "the bound molecule": {"bonded_neighbours_Å": {"Cu49": "N95 2.25, 9 Cu at 2.54 to 2.74, Hf65 3.09", "Cu52": "N86 2.24, 9 Cu at 2.55 to 2.74, Hf65 3.09", "Hf65": "N77 2.11, N95 2.12, N86 2.12, C66 2.57, C67 2.57, C69 2.58, C70 2.58, C68 2.59, Cu52 3.09, Cu64 3.09, Cu49 3.09", "N86": "C87 1.46, C85 1.46, Hf65 2.12, Cu52 2.24", "N95": "C96 1.46, C94 1.46, Hf65 2.12, Cu49 2.25"}, "bader_charges_e": {"Cu49": 0.07, "Cu52": 0.07, "Hf65": 2.31, "N86": -1.22, "N95": -1.22, "sum over the atoms from the gas": 0.0}, "work_function_eV": 3.03, "dipole_e_Å": 0.93}}, "vibrations": {"method": "r²SCAN+rVV10, harmonic, with imaginary wavenumbers written as negative", "moving_atoms": "C11H23HfN3", "zero_point_energy_less_the_reactants_eV": 0.03, "wavenumbers_per_cm": [3245, 3238, 3231, 3219, 3214, 3103, 3099, 3089, 3077, 3076, 3074, 2962, 2957, 2956, 2954, 2951, 2949, 2896, 2891, 2880, 2879, 2874, 2869, 1496, 1478, 1477, 1474, 1473, 1470, 1466, 1456, 1455, 1446, 1444, 1444, 1435, 1434, 1430, 1425, 1421, 1413, 1412, 1404, 1401, 1399, 1284, 1239, 1232, 1229, 1160, 1143, 1132, 1129, 1126, 1125, 1118, 1087, 1086, 1082, 1081, 1068, 1050, 1047, 1042, 1039, 1030, 931, 922, 920, 917, 915, 863, 862, 824, 819, 798, 622, 621, 525, 509, 506, 416, 391, 381, 322, 318, 309, 303, 300, 295, 287, 279, 277, 230, 229, 221, 199, 197, 195, 193, 192, 179, 163, 150, 133, 130, 103, 85, 84, 56, 42, 41, 25, 17]}, "positions_Å": "Cu49 -0.01 5.85 12.48; Cu52 1.27 3.63 12.48; Cu64 -1.29 3.62 12.47; Hf65 -0.02 4.36 15.19; C66 -1.11 4.51 17.50; C67 -0.37 3.30 17.50; C68 1.00 3.63 17.45; C69 1.11 5.03 17.41; C70 -0.19 5.57 17.46; H71 -2.18 4.60 17.56; H72 -0.77 2.30 17.55; H73 1.81 2.93 17.46; H74 2.03 5.60 17.36; H75 -0.44 6.62 17.48; C76 -1.91 1.91 15.02; N77 -1.79 3.33 14.72; C78 -3.09 3.93 15.01; H79 -2.24 1.75 16.06; H80 -2.67 1.44 14.36; H81 -0.98 1.37 14.85; H82 -3.10 5.01 14.85; H83 -3.86 3.51 14.35; H84 -3.40 3.72 16.05; C85 3.04 3.93 14.99; N86 1.75 3.32 14.65; C87 1.86 1.89 14.91; H88 3.05 5.00 14.78; H89 3.30 3.75 16.04; H90 3.84 3.48 14.37; H91 2.11 1.68 15.96; H92 0.95 1.35 14.64; H93 2.67 1.45 14.30; C94 1.10 7.24 15.00; N95 -0.05 6.41 14.65; C96 -1.25 7.21 14.91; H97 1.07 7.55 16.06; H98 2.04 6.72 14.81; H99 1.11 8.15 14.39; H100 -2.16 6.68 14.63; H101 -1.22 8.13 14.30; H102 -1.32 7.53 15.96"}, "reactions": [{"sort": "scission of one of its C–H bonds", "equation": "HfCp(NMe₂)₃ → C₁₁H₂₂HfN₃* + H*, by C–H scission", "reacting_bonds": {"where_the_path's_search_began": "at a C bonded to three H and one N, with the molecule's H brought to a Cu atom bonded to nine Cu, and its C to a Cu atom bonded to nine Cu", "bonds_to_break": ["C87–H91"], "pairs_that_the_search_drew_together": ["H91–Cu61", "C87–Cu49"]}, "outcome": "One saddle was found on the path.", "values": [{"quantity": "barrier, from the bound molecule to the highest saddle", "eV": {"r²SCAN+rVV10": 0.72, "optB88-vdW": 0.47, "rev-vdW-DF2": 0.46, "RPBE": -0.82}, "agreement": "The slab's 3 methods with dispersion span 0.26 eV, or 36% of r²SCAN+rVV10's value. RPBE, without dispersion, has the opposite sign to r²SCAN+rVV10."}, {"quantity": "energy of the highest saddle, from the reactants apart", "eV": {"r²SCAN+rVV10": -0.64, "optB88-vdW": -0.53, "rev-vdW-DF2": -0.34, "RPBE": 1.37}, "agreement": "The slab's 3 methods with dispersion agree on the sign, and span 0.30 eV, or 47% of r²SCAN+rVV10's value. RPBE, without dispersion, has the opposite sign to r²SCAN+rVV10."}, {"quantity": "reaction energy with all the products on the surface, from the reactants apart", "eV": {"r²SCAN+rVV10": -0.87, "optB88-vdW": -0.7, "rev-vdW-DF2": -0.5, "RPBE": 1.41}, "agreement": "The slab's 3 methods with dispersion agree on the sign, and span 0.37 eV, or 43% of r²SCAN+rVV10's value. RPBE, without dispersion, has the opposite sign to r²SCAN+rVV10."}], "states": [{"state": "the path's start", "is": "a minimum", "energy_eV": -1.28, "lengths_Å": {"C87–H91": 1.12, "H91–Cu61": 3.41, "C87–Cu49": 5.22}, "bonded_neighbours_Å": {"Cu49": "9 Cu at 2.50 to 2.53", "Cu61": "9 Cu at 2.50 to 2.53", "C87": "H92 1.09, H93 1.10, H91 1.12, N86 1.43", "H91": "C87 1.12"}, "bader_charges_e": {"Cu49": -0.02, "Cu61": -0.03, "C87": 0.4, "H91": -0.04, "sum over the atoms from the gas": 0.01}, "work_function_eV": 3.86, "dipole_e_Å": 0.53}, {"state": "the saddle", "is": "a saddle", "energy_eV": -0.64, "lengths_Å": {"C87–H91": 1.83, "H91–Cu61": 1.78, "C87–Cu49": 4.33}, "imaginary_wavenumber_per_cm": 246, "bonded_neighbours_Å": {"Cu49": "9 Cu at 2.50 to 2.54", "Cu61": "H91 1.78, 9 Cu at 2.51 to 2.54", "C87": "H92 1.08, H93 1.09, N86 1.32", "H91": "Cu62 1.77, Cu61 1.78, Cu50 1.83"}, "bader_charges_e": {"Cu49": -0.05, "Cu61": 0.04, "C87": 0.6, "H91": -0.26, "sum over the atoms from the gas": 0.14}, "work_function_eV": 2.86, "dipole_e_Å": 1.01, "other_bonds_since_the_reactants": "Cu50–H91 and Cu62–H91 formed"}, {"state": "the path's end", "is": "a minimum", "energy_eV": -0.87, "lengths_Å": {"C87–H91": 3.4, "H91–Cu61": 1.76, "C87–Cu49": 5.48}, "bonded_neighbours_Å": {"Cu49": "9 Cu at 2.49 to 2.54", "Cu61": "H91 1.76, 9 Cu at 2.51 to 2.54", "C87": "H92 1.08, H93 1.09, N86 1.31", "H91": "Cu62 1.75, Cu50 1.75, Cu61 1.76"}, "bader_charges_e": {"Cu49": -0.04, "Cu61": 0.07, "C87": 0.56, "H91": -0.35, "sum over the atoms from the gas": 0.03}, "work_function_eV": 2.92, "dipole_e_Å": 0.98, "other_bonds_since_the_reactants": "Cu50–H91 and Cu62–H91 formed"}], "vibrations_at_its_top": {"method": "r²SCAN+rVV10, harmonic, with imaginary wavenumbers written as negative", "moving_atoms": "C11H23HfN3", "zero_point_energy_less_the_reactants_eV": -0.17, "wavenumbers_per_cm": [3225, 3210, 3205, 3199, 3172, 3144, 3103, 3100, 3094, 3065, 3050, 3029, 3016, 2971, 2965, 2962, 2945, 2932, 2924, 2922, 2894, 2884, 1532, 1506, 1496, 1488, 1482, 1478, 1471, 1466, 1465, 1462, 1460, 1456, 1452, 1447, 1428, 1426, 1425, 1416, 1388, 1382, 1376, 1281, 1274, 1273, 1241, 1169, 1165, 1151, 1142, 1134, 1124, 1108, 1096, 1093, 1083, 1082, 1080, 1074, 1066, 1035, 1029, 976, 962, 942, 923, 914, 901, 863, 857, 824, 816, 812, 810, 631, 629, 625, 562, 536, 529, 383, 338, 331, 320, 313, 301, 292, 283, 270, 265, 260, 229, 221, 208, 201, 194, 184, 165, 128, 122, 120, 112, 107, 92, 72, 65, 51, 42, 34, 21, 11, -7, -248]}, "positions_Å": {"the saddle": "Cu49 0.01 5.81 12.14; Cu50 -1.27 8.00 12.17; Cu61 -2.53 5.82 12.17; Cu62 -3.79 8.00 12.17; Hf65 -0.14 6.64 16.52; C66 -0.54 4.63 17.88; C67 -1.61 4.69 16.95; C68 -1.08 4.46 15.66; C69 0.31 4.26 15.78; C70 0.65 4.37 17.15; H71 -0.61 4.77 18.95; H72 -2.65 4.88 17.19; H73 -1.64 4.43 14.73; H74 0.98 4.08 14.95; H75 1.64 4.29 17.57; C76 0.97 8.26 18.99; N77 -0.14 7.72 18.25; C78 -1.36 7.77 19.03; H79 0.81 9.31 19.26; H80 1.14 7.71 19.93; H81 1.89 8.19 18.40; H82 -2.21 7.36 18.46; H83 -1.28 7.20 19.97; H84 -1.62 8.80 19.30; C85 -1.76 9.23 15.65; N86 -1.81 7.77 15.63; C87 -2.87 7.27 15.03; H88 -1.22 9.58 16.53; H89 -1.24 9.60 14.75; H90 -2.77 9.66 15.64; H91 -2.57 7.25 13.22; H92 -3.01 6.19 15.00; H93 -3.75 7.89 14.86; C94 2.97 6.37 15.61; N95 1.73 7.04 15.89; C96 1.84 8.47 15.63; H97 3.78 6.75 16.26; H98 2.88 5.29 15.75; H99 3.29 6.54 14.57; H100 0.90 8.99 15.86; H101 2.07 8.67 14.57; H102 2.62 8.93 16.25", "the path's end": "Cu49 0.01 5.81 12.12; Cu50 -1.28 8.00 12.19; Cu61 -2.53 5.82 12.18; Cu62 -3.78 8.00 12.20; Hf65 -2.73 7.46 16.26; C66 -2.76 5.51 17.78; C67 -3.76 5.26 16.81; C68 -3.13 5.06 15.56; C69 -1.73 5.18 15.76; C70 -1.51 5.47 17.12; H71 -2.92 5.71 18.83; H72 -4.83 5.24 16.99; H73 -3.61 4.84 14.62; H74 -0.99 5.10 14.98; H75 -0.55 5.64 17.59; C76 -2.17 9.33 18.74; N77 -3.10 8.55 17.94; C78 -4.35 8.35 18.65; H79 -2.58 10.33 18.96; H80 -1.97 8.84 19.71; H81 -1.22 9.45 18.22; H82 -5.04 7.75 18.05; H83 -4.20 7.84 19.61; H84 -4.84 9.31 18.86; C85 -4.95 9.61 15.40; N86 -4.63 8.18 15.34; C87 -5.53 7.43 14.75; H88 -4.50 10.05 16.29; H89 -4.53 10.11 14.51; H90 -6.03 9.77 15.40; H91 -2.53 7.27 13.17; H92 -5.38 6.37 14.66; H93 -6.54 7.81 14.57; C94 0.44 7.87 15.65; N95 -0.94 8.24 15.80; C96 -1.15 9.65 15.48; H97 1.08 8.44 16.34; H98 0.59 6.81 15.84; H99 0.80 8.08 14.63; H100 -2.21 9.93 15.55; H101 -0.84 9.87 14.45; H102 -0.59 10.31 16.16"}}, {"sort": "scission of its Hf–NMe₂ bond", "equation": "HfCp(NMe₂)₃ → Hf(C₅H₅)(NMe₂)₂* + NMe₂*", "reacting_bonds": {"where_the_path's_search_began": "with the molecule's Hf brought to a Cu atom bonded to nine Cu, and its N to a Cu atom bonded to nine Cu", "bonds_to_break": ["Hf65–N86"], "pairs_that_the_search_drew_together": ["Hf65–Cu60", "N86–Cu59"]}, "outcome": "One saddle was found on the path.", "doubts": ["Some of these results are doubtful; see the notes after them."], "values": [{"quantity": "barrier, from the bound molecule to the highest saddle", "eV": {"r²SCAN+rVV10": 0.59, "optB88-vdW": 0.61, "rev-vdW-DF2": 0.6, "RPBE": 0.64}, "agreement": "The slab's 3 methods with dispersion span 0.02 eV, or 3% of r²SCAN+rVV10's value."}, {"quantity": "energy of the highest saddle, from the reactants apart", "eV": {"r²SCAN+rVV10": -0.77, "optB88-vdW": -0.4, "rev-vdW-DF2": -0.19, "RPBE": 2.83}, "agreement": "The slab's 3 methods with dispersion agree on the sign, and span 0.58 eV, or 75% of r²SCAN+rVV10's value. RPBE, without dispersion, has the opposite sign to r²SCAN+rVV10."}, {"quantity": "reaction energy with all the products on the surface, from the reactants apart", "eV": {"r²SCAN+rVV10": -1.3, "optB88-vdW": -0.97, "rev-vdW-DF2": -0.75, "RPBE": 1.97}, "agreement": "The slab's 3 methods with dispersion agree on the sign, and span 0.55 eV, or 42% of r²SCAN+rVV10's value. RPBE, without dispersion, has the opposite sign to r²SCAN+rVV10."}], "states": [{"state": "the saddle", "is": "a saddle", "energy_eV": -0.77, "lengths_Å": {"Hf65–N86": 3.32, "Hf65–Cu60": 2.86, "N86–Cu59": 1.94}, "imaginary_wavenumber_per_cm": 87, "bonded_neighbours_Å": {"Cu59": "N86 1.94, 9 Cu at 2.51 to 2.72", "Cu60": "9 Cu at 2.49 to 2.53, Hf65 2.86", "Hf65": "N77 2.05, N95 2.14, C67 2.49, C68 2.50, C66 2.53, C69 2.55, C70 2.57, Cu60 2.86, Cu56 3.02, Cu55 3.02", "N86": "C87 1.45, C85 1.45, Cu59 1.94"}, "bader_charges_e": {"Cu59": 0.22, "Cu60": -0.23, "Hf65": 2.19, "N86": -1.11, "sum over the atoms from the gas": 0.01}, "work_function_eV": 3.32, "dipole_e_Å": 0.79, "other_bonds_since_the_reactants": "Cu55–Hf65, Cu56–Hf65 and Cu56–N95 formed"}, {"state": "the path's end", "is": "a minimum", "energy_eV": -1.3, "lengths_Å": {"Hf65–N86": 5.29, "Hf65–Cu60": 3.64, "N86–Cu59": 2.02}, "bonded_neighbours_Å": {"Cu59": "N86 2.02, 9 Cu at 2.52 to 2.61", "Cu60": "9 Cu at 2.49 to 2.54", "Hf65": "N77 2.03, N95 2.05, C66 2.49, C70 2.49, C69 2.53, C67 2.55, C68 2.57, Cu56 2.77", "N86": "C87 1.46, C85 1.46, Cu58 2.01, Cu59 2.02"}, "bader_charges_e": {"Cu59": 0.18, "Cu60": -0.02, "Hf65": 2.18, "N86": -1.1, "sum over the atoms from the gas": 0.01}, "work_function_eV": 3.34, "dipole_e_Å": 0.79, "other_bonds_since_the_reactants": "Cu56–Hf65 and Cu58–N86 formed"}], "notes_on_the_results": {"doubts": ["In the saddle the molecule comes within 2.0 Å of its periodic image, so the values are those of a crowded layer."]}}, {"sort": "scission of its Hf–C₅H₅ bond", "equation": "HfCp(NMe₂)₃ → Hf(NMe₂)₃* + C₅H₅*", "reacting_bonds": {"where_the_path's_search_began": "over one Cu atom", "bonds_to_break": ["Hf65–C66", "Hf65–C67", "Hf65–C68", "Hf65–C69", "Hf65–C70"], "pairs_that_the_search_drew_together": ["Hf65–Cu60", "C67–Cu60"]}, "outcome": "One saddle was found on the path. The product has a lower form, which a learned potential found and DFT relaxed, and the way to it wasn't calculated. The reaction energy is that form's.", "doubts": ["Some of these results are doubtful; see the notes after them."], "values": [{"quantity": "barrier, from the bound molecule to the highest saddle", "eV": {"r²SCAN+rVV10": 1.13, "optB88-vdW": 1.05, "rev-vdW-DF2": 1.06, "RPBE": 0.93}, "agreement": "The slab's 3 methods with dispersion span 0.08 eV, or 7% of r²SCAN+rVV10's value."}, {"quantity": "energy of the highest saddle, from the reactants apart", "eV": {"r²SCAN+rVV10": -0.23, "optB88-vdW": 0.04, "rev-vdW-DF2": 0.26, "RPBE": 3.12}, "agreement": "The slab's 3 methods with dispersion disagree on the sign, and span 0.49 eV, or 213% of r²SCAN+rVV10's value. RPBE, without dispersion, has the opposite sign to r²SCAN+rVV10."}, {"quantity": "reaction energy with all the products on the surface, from the reactants apart", "eV": {"r²SCAN+rVV10": -1.75, "optB88-vdW": -1.39, "rev-vdW-DF2": -1.21, "RPBE": 1.46}, "agreement": "The slab's 3 methods with dispersion agree on the sign, and span 0.54 eV, or 31% of r²SCAN+rVV10's value. RPBE, without dispersion, has the opposite sign to r²SCAN+rVV10."}], "notes": ["Where two minima follow each other on the path, the saddle between them wasn't located. They can differ in conformation or in bonding."], "states": [{"state": "the saddle", "is": "a saddle", "energy_eV": -0.23, "lengths_Å": {"Hf65–C66": 3.08, "Hf65–C67": 2.73, "Hf65–C68": 2.64, "Hf65–C69": 2.95, "Hf65–C70": 3.2, "Hf65–Cu60": 3.5, "C67–Cu60": 4.11}, "imaginary_wavenumber_per_cm": 64, "bonded_neighbours_Å": {"Cu60": "C70 2.29, 9 Cu at 2.49 to 2.67", "Hf65": "N86 2.06, N95 2.06, N77 2.27, C68 2.64, C67 2.73, Cu55 2.95, Cu56 2.99, Cu51 3.06", "C66": "H71 1.08, C67 1.40, C70 1.42", "C67": "H72 1.08, C66 1.40, C68 1.42, Hf65 2.73", "C68": "H73 1.08, C69 1.40, C67 1.42, Hf65 2.64", "C69": "H74 1.08, C68 1.40, C70 1.42", "C70": "H75 1.10, C66 1.42, C69 1.42, Cu60 2.29"}, "bader_charges_e": {"Cu60": 0.1, "Hf65": 2.26, "C66": -0.1, "C67": -0.12, "C68": -0.16, "C69": -0.12, "C70": -0.2, "sum over the atoms from the gas": 0.05}, "work_function_eV": 3.64, "dipole_e_Å": 0.63, "other_bonds_since_the_reactants": "Cu51–Hf65, Cu51–N77, Cu55–Hf65 and Cu56–Hf65 formed"}, {"state": "the settled product", "bonded_neighbours_Å": {"Cu60": "9 Cu at 2.48 to 2.56", "Hf65": "N95 2.03, N86 2.03, N77 2.03, Cu56 2.92, Cu51 2.94, Cu55 3.00", "C66": "H71 1.08, C70 1.42, C67 1.44, Cu61 2.29", "C67": "H72 1.08, C68 1.42, C66 1.44, Cu64 2.19", "C68": "H73 1.09, C67 1.42, C69 1.43", "C69": "H74 1.08, C68 1.43, C70 1.44, Cu49 2.17", "C70": "H75 1.08, C66 1.42, C69 1.44, Cu61 2.32"}, "bader_charges_e": {"Cu60": 0.01, "Hf65": 2.23, "C66": -0.13, "C67": -0.14, "C68": -0.13, "C69": -0.15, "C70": -0.12}, "work_function_eV": 3.46, "dipole_e_Å": 0.73}], "notes_on_the_results": {"doubts": ["Another proposed path, which might be lower, came to nothing in DFT. The path has a hump, at which no saddle was found.", "In the saddle the molecule comes within 2.4 Å of its periodic image, so the values are those of a crowded layer."]}}], "rates": {"about": "Rates are by transition-state theory, from each named method's energies on r²SCAN+rVV10's structures, with a value for each temperature. The spread is the range of the methods' logarithms. rev-vdW-DF2 and optB88-vdW are close kin, so their agreement shows little. Gases are ideal, with their translation, rigid rotation, symmetry number and spin. Calculated vibrations are r²SCAN+rVV10's harmonic ones, of the whole molecule and of the surface's light atoms that it engages. A small imaginary one counts as real, and any under 50 cm⁻¹ is raised to that. Estimated vibrations come from a rule of ours, which turns a gas's rigid motions into soft vibrations and is fitted to calculated ones, so their prefactors are only typical ones. On 919 calculated states, most of them outside that fit, it misses the free energy's thermal part by 12% on average (about 13-fold in a rate at 280 °C), and by far more with bulky ligands, so it's shifted to match a like calculated state where there is one. Every site is taken to cover 0.2 nm², to match the calculated one, to ignore its neighbours and to trap each molecule that strikes it while it's empty. Desorption follows from that by detailed balance. “At once” marks a constant over kT/h, about 10¹³ s⁻¹, where this theory fails and no spread is given. A reaction's rate is how fast an unreacted site is converted for good, if that were its only reaction. A product can fall back until its by-product leaves, or until a further step uses it up, which is assumed to take a second. Only the time that a site spends unreacted is counted, so a rate can exceed that step's. An H atom that splits off an arriving molecule on a metal is assumed not to return. The rate includes the wait for a molecule, so it can't exceed the collisions, and methods that all reach that limit may still differ on the barrier. Tunnelling, other conformers and a weakly bound molecule's free gliding are left out, so the spread isn't the whole error. These are single steps on an ideal face, and not rates of growth.", "celsius": [150, 250, 350, 450], "gas_pressure_Pa": 10, "log10_collisions_with_a_site_per_second": [4.1, 4.1, 4.0, 4.0], "the_whole_molecule": {"vibrations": "calculated", "entropy_of_adsorption_J_per_mol_K_at_250_C_and_1_bar": -258, "desorption": {"log10_prefactor_per_second_at_250_C": 21.4, "arrhenius_activation_energy_eV_at_250_C": {"r²SCAN+rVV10": 1.3, "optB88-vdW": 0.94}, "log10_rate_constant_per_second": {"r²SCAN+rVV10": [5.9, 8.9, 10.8, 12.3], "rev-vdW-DF2": [12.6, "at once", "at once", "at once"], "optB88-vdW": [10.1, 12.3, "at once", "at once"], "spread": [6.7, null, null, null]}}, "log10_share_of_sites_taken_if_it_did_not_react": {"r²SCAN+rVV10": [-1.8, -4.8, -6.8, -8.3], "rev-vdW-DF2": [-8.5, -10.3, -11.4, -12.2], "optB88-vdW": [-6.0, -8.2, -9.7, -10.7], "spread": [6.7, 5.5, 4.6, 3.9]}}, "reactions": [{"equation": "HfCp(NMe₂)₃ → C₁₁H₂₂HfN₃* + H*, by C–H scission", "note": "By r²SCAN+rVV10 at 150 °C its H could return within a second, so its rate holds only if that H is carried off.", "vibrations": "calculated", "over_its_transition_state_from_the_bound_molecule": {"log10_prefactor_per_second_at_250_C": 15.0, "arrhenius_activation_energy_eV_at_250_C": {"r²SCAN+rVV10": 0.59, "rev-vdW-DF2": 0.33, "optB88-vdW": 0.35}, "log10_rate_constant_per_second": {"r²SCAN+rVV10": [7.9, 9.3, 10.2, 10.9], "rev-vdW-DF2": [11.1, 11.8, 12.3, 12.7], "optB88-vdW": [10.9, 11.6, 12.2, 12.6], "spread": [3.2, 2.5, 2.1, 1.8]}}, "log10_reverse_rate_constant_per_second": {"r²SCAN+rVV10": [10.1, 10.6, 11.0, 11.3], "rev-vdW-DF2": [10.9, 11.3, 11.5, 11.7], "optB88-vdW": [10.8, 11.2, 11.5, 11.7], "spread": [0.8, 0.7, 0.5, 0.4]}, "log10_chance_that_a_colliding_molecule_reacts_before_it_leaves": {"r²SCAN+rVV10": [0.0, -0.1, -0.8, -1.4], "rev-vdW-DF2": [-1.6, -2.5, -3.1, -3.5], "optB88-vdW": [-0.1, -0.8, -1.6, -2.2], "spread": [1.6, 2.4, 2.3, 2.1]}, "log10_rate_per_site_per_second_if_it_were_the_only_reaction": {"r²SCAN+rVV10": [4.1, 3.9, 3.3, 2.6], "rev-vdW-DF2": [2.5, 1.6, 0.9, 0.5], "optB88-vdW": [4.0, 3.3, 2.5, 1.8], "spread": [1.6, 2.3, 2.4, 2.1]}}, {"equation": "HfCp(NMe₂)₃ → Hf(C₅H₅)(NMe₂)₂* + NMe₂*", "note": "By r²SCAN+rVV10 at 150 °C its product mostly falls back, so its rate rests on the assumed further step, and would be higher if that is quicker, as when its parts move apart on the metal or one of them desorbs.", "vibrations": "calculated", "over_its_transition_state_from_the_bound_molecule": {"log10_prefactor_per_second_at_250_C": 12.0, "log10_rate_constant_per_second": {"r²SCAN+rVV10": [4.8, 6.2, 7.1, 7.8], "rev-vdW-DF2": [4.7, 6.1, 7.0, 7.7], "optB88-vdW": [4.6, 6.0, 7.0, 7.7], "spread": [0.2, 0.2, 0.1, 0.1]}}, "log10_rate_per_site_per_second_if_it_were_the_only_reaction": {"r²SCAN+rVV10": [-2.1, -5.0, -7.0, -8.3], "rev-vdW-DF2": [-8.7, -10.3, -11.4, -12.2], "optB88-vdW": [-6.1, -8.3, -9.7, -10.7], "spread": [6.6, 5.3, 4.4, 3.9]}}, {"equation": "HfCp(NMe₂)₃ → Hf(NMe₂)₃* + C₅H₅*", "note": "By r²SCAN+rVV10 at 450 °C its product mostly falls back, so its rate rests on the assumed further step, and would be higher if that is quicker, as when its parts move apart on the metal or one of them desorbs.", "vibrations": "calculated and estimated", "over_its_transition_state_from_the_bound_molecule": {"log10_prefactor_per_second_at_250_C": 12.0, "log10_rate_constant_per_second": {"r²SCAN+rVV10": [-1.6, 1.0, 2.7, 4.0], "rev-vdW-DF2": [-0.7, 1.7, 3.4, 4.6], "optB88-vdW": [-0.7, 1.8, 3.4, 4.6], "spread": [0.9, 0.8, 0.7, 0.6]}}, "log10_rate_per_site_per_second_if_it_were_the_only_reaction": {"r²SCAN+rVV10": [-3.4, -3.8, -4.1, -5.2], "rev-vdW-DF2": [-9.2, -8.5, -8.2, -9.0], "optB88-vdW": [-6.7, -6.5, -6.6, -7.7], "spread": [5.8, 4.7, 4.1, 3.8]}}]}, "notes_on_the_results": {"doubts": ["The bound molecule comes within 2.3 Å of its periodic image, so its energy includes that contact."]}, "run_times": ["placing of the adsorbate's starts, by geometry alone: 4 s on 4 vCPUs (AMD EPYC).", "relaxations with a learned potential, and not DFT, 2 runs (102 atoms): 1 to 44 s each on one shared H100.", "anneals by molecular dynamics, and relaxations with a learned potential, and not DFT, 4 runs (102 atoms): 20 to 58 s each on one shared H100.", "search for poses with the learned potential PET-MAD-S 1.6.0 and D3 (102 atoms): 1,308 s on 16 vCPUs (Intel Xeon).", "r²SCAN+rVV10 relaxation, with the learned potential PET-MAD choosing the steps, 10 runs (64 to 102 atoms): 88 to 975 s each on 16 vCPUs (AMD EPYC).", "r²SCAN+rVV10 single point, with a search for lower electronic states, 13 runs (64 to 102 atoms): 512 to 1,693 s each on 16 vCPUs (AMD EPYC).", "r²SCAN+rVV10 relaxation of a molecule in the DFT code, with the learned potential PET-MAD choosing the steps (38 atoms): 99 s on 16 vCPUs (AMD EPYC).", "r²SCAN+rVV10 single point of a molecule in the DFT code, with a search for lower electronic states (38 atoms): 65 s on 16 vCPUs (AMD EPYC).", "search for the step's paths with the learned potential PET-MAD and D3(BJ), 3 runs (102 atoms): 1,614 to 8,594 s each on 16 vCPUs (AMD EPYC).", "r²SCAN+rVV10 search for saddles and their ends in the DFT code, with the learned potential PET-MAD choosing the steps, 3 runs (102 atoms): 5,107 to 53,345 s each on 16 vCPUs (AMD EPYC).", "rev-vdW-DF2 single point of a molecule in the DFT code, with a search for lower electronic states (38 atoms): 35 s on 16 vCPUs (AMD EPYC).", "optB88-vdW single point of a molecule in the DFT code, with a search for lower electronic states (38 atoms): 25 s on 16 vCPUs (AMD EPYC).", "RPBE single point of a molecule in the DFT code, with a search for lower electronic states (38 atoms): 15 s on 16 vCPUs (AMD EPYC).", "rev-vdW-DF2 single point, with a search for lower electronic states (64 atoms): 217 s on 16 vCPUs (AMD EPYC).", "optB88-vdW single point, with a search for lower electronic states (64 atoms): 224 s on 16 vCPUs (AMD EPYC).", "RPBE single point, with a search for lower electronic states, 2 runs (64 to 102 atoms): 202 to 378 s each on 16 vCPUs (AMD EPYC).", "a run of the DFT code that needed more memory, 15 runs (102 atoms): 429 to 1,836 s each on 16 vCPUs (AMD EPYC).", "rev-vdW-DF2 single points on 3 structures in the DFT code, with a search for lower electronic states, 2 runs (102 atoms): 1,013 to 1,663 s each on 32 vCPUs (AMD EPYC, Intel Xeon).", "optB88-vdW single points on 3 structures in the DFT code, with a search for lower electronic states, 2 runs (102 atoms): 1,163 to 1,203 s each on 32 vCPUs (AMD EPYC, Intel Xeon).", "RPBE single points on 3 structures in the DFT code, with a search for lower electronic states (102 atoms): 2,539 s on 16 vCPUs (AMD EPYC).", "r²SCAN+rVV10 single point, with a search for lower electronic states, 2 runs (102 atoms): 664 to 676 s each on 32 vCPUs (AMD EPYC).", "RPBE single points on 3 structures in the DFT code, with a search for lower electronic states (102 atoms): 1,072 s on 32 vCPUs (AMD EPYC).", "rev-vdW-DF2 single point, with a search for lower electronic states, 2 runs (102 atoms): 309 to 423 s each on 32 vCPUs (AMD EPYC, Intel Xeon).", "optB88-vdW single point, with a search for lower electronic states, 2 runs (102 atoms): 318 to 361 s each on 32 vCPUs (AMD EPYC).", "RPBE single point, with a search for lower electronic states (102 atoms): 340 s on 32 vCPUs (AMD EPYC).", "rev-vdW-DF2 single points on 4 structures in the DFT code, with a search for lower electronic states (102 atoms): 1,365 s on 32 vCPUs (AMD EPYC).", "optB88-vdW single points on 4 structures in the DFT code, with a search for lower electronic states (102 atoms): 1,268 s on 32 vCPUs (Intel Xeon).", "RPBE single points on 4 structures in the DFT code, with a search for lower electronic states (102 atoms): 1,348 s on 32 vCPUs (Intel Xeon).", "r²SCAN+rVV10 force constants by finite differences in the DFT code, 16 runs (38 to 102 atoms): 1,545 to 16,592 s each on 16 vCPUs (AMD EPYC, Intel Xeon)."]}